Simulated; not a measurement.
{"property": "XPS core-level shifts at a defect", "host": "zinc-blende GaAs", "formula": "GaAs", "space_group": "F-43m", "defect": "S on a site of As next to a vacancy of Ga", "symbol": "S_As–v_Ga(-2)", "charge": -2, "series": ["Core-level shifts of S in zinc-blende GaAs", "Core-level shifts of the host's atoms around a guest on a site of As next to a vacancy of Ga in zinc-blende GaAs"], "method": "Every value is calculated by DFT, and not measured, in the plane-wave PAW program VASP 6.6.1. The cell has 216 sites, on a lattice from r²SCAN in our DFT code, with one mean-value k-point, a cutoff of 410 eV, a finer grid for the density than usual and the PAW files As_GW, Ga_GW and S_GW. The Ga that gets a hole has Ga_d_GW instead, whose d shell is in the valence, both with the hole and without, but not in the relaxation or the table of atoms. The start is the lowest state of this charge in an earlier search of many sites, shapes and spins, in r²SCAN and HSE06. Its relaxation is in the meta-GGA r²SCAN, as a closed shell. That state's bonds, charges and core levels are used to choose at most three atoms, within 5.5 Å of the defect. On that structure, r²SCAN, the screened hybrid HSE06 and the GGA PBEsol give each one's binding energy as the difference of two total energies (ΔSCF), without and with a whole core hole. Its electron leaves the cell, the valence electrons relax, and the atoms and the other core electrons are held. The hole has no spin, and there is no spin–orbit coupling. Such an energy holds a constant of the PAW file, so only its shift is given, from a reference in the same supercell. Our own code aligns each cell with the perfect one by its far atoms' core levels, and takes out the potential of a charged defect's images, as Kumagai and Oba's point charges (Phys. Rev. B 89, 195205) in the crystal's calculated static permittivity. Bader charges are from critic2, with the smooth valence density summed in the whole density's basins, so they can differ from all-electron ones. The warm-ups start from neutral atoms' density, which in a charged cell draws a harmless warning from VASP's mixer (BRMIX).", "definitions": "A positive shift is to a higher binding energy. It's that between two peaks of one sample, with one Fermi level, in the limit of few defects. A defect that moves the Fermi level also moves all the peaks together, which isn't counted. A charged defect's own potential is counted, with no screening by free carriers or by a nearby defect of the other sign. The initial-state part is from the Kohn–Sham core level in the ground state, and the screening part is the rest, which is negative where the electrons screen the hole better than at the reference. The final state is the one that an SCF with a closed shell reached, and there are no satellites, widths or intensities. Few atoms lie beside a dilute defect, so a shift doesn't show that its peak could be seen. A small v is a vacancy.", "lab_check": "This method missed its lab check, whose mark was a mean miss of 25%. On 36 shifts of a host's atom with one or two known bonds changed, r²SCAN's mean miss was 0.63 eV, or 56% of the measured shifts' mean size (59% in HSE06 and 52% in PBEsol). Of the 34 that were measured at 0.3 eV or more, it gave 33 the right sign and 1 almost no shift, but it gave the smaller shift of Si–H in silicon the wrong sign. All are lines of O, C, Si, Ge or As, so no metal's line was checked, and none was measured at a lone defect in a bulk crystal. They are of the same bond at a surface, at an interface or in a film, where its strain, screening and charge differ. Our shift was too large in 13 of the 14 where our defect was charged (mostly O–H), and too small in 15 of the 22 where it was neutral. On 6 shifts between two forms of a guest, mostly in heavily doped or implanted samples, r²SCAN's mean miss was 2.55 eV (89%), with every sign right. Most of that miss is from two shifts in SiO₂ between forms of opposite charge, which it made about 2.5 times too large.", "known_error": "In our tests in r²SCAN, a cell about twice as large moved 35 shifts at 16 charged defects by a mean 0.02 eV (1.5% of their mean size) and at most 0.08, and 12 shifts at 6 neutral ones by a mean 0.04 eV (6%) and at most 0.15, at a deep defect in silicon. A cutoff of 600 eV with harder PAW files for the light elements moved 20 shifts by a mean 0.01 eV (0.7%). Like atoms' core levels in the perfect cells differ by up to 0.04 eV, and mostly by under 0.01, so a shift of under 0.1 eV means little. Searching 61 defects again, with three times the random moves, found a lower state at 7 of their 183 stable charges (4%).", "notes": ["With one k-point, atoms that should be alike beside a deep defect in silicon can differ in their places and shifts, and the most shifted of them is the one given. This host's narrow gap probably gives it the same error.", "In our tests on a few gas molecules, the frozen core of this PAW file for S made S 2p shifts about 6% larger than all-electron ΔSCF's in PySCF.", "This PAW file for As freezes the shallow 3d shell that holds the hole, which can put its shifts off, above all beside O or F. "], "lines": [{"line": "S 2p", "atom": "S1", "which": "the defect's own S", "neighbours_in_r²SCAN": "3 Ga at 2.37 Å", "Bader_charge_in_r²SCAN_e": -0.83, "against": "the line of S_As(+1) in the same crystal", "shift_eV": {"r²SCAN": -1.22, "HSE06": -1.25, "PBEsol": -1.15}, "agreement_between_methods": "The three methods agree on the sign. They span 0.10 eV, or 8% of their mean size.", "parts_in_r²SCAN_eV": {"initial_state": -1.37, "screening": 0.15}, "alignment_and_images_included_in_r²SCAN_eV": -0.55, "reference_sites_in_r²SCAN": [{"neighbours": "4 Ga at 2.48 to 2.49 Å", "Bader_charge_e": -0.87}]}, {"line": "Ga 2p", "atom": "Ga6", "which": "the Ga whose bonds the defect changes most, or one of several such, which is on or near a site of its own, 2.4 Å from the nearest part of the defect", "neighbours_in_r²SCAN": "1 S at 2.37 Å and 3 As at 2.45 to 2.46 Å", "Bader_charge_in_r²SCAN_e": 0.78, "against": "the line of Ga in the perfect crystal", "shift_eV": {"r²SCAN": -0.11, "HSE06": -0.1, "PBEsol": -0.13}, "agreement_between_methods": "The three methods don't settle the sign, as at least one is within 0.1 eV of zero. They span 0.03 eV, or 26% of their mean size.", "parts_in_r²SCAN_eV": {"initial_state": -0.19, "screening": 0.08}, "alignment_and_images_included_in_r²SCAN_eV": -0.37, "reference_sites_in_r²SCAN": [{"neighbours": "4 As at 2.45 Å", "Bader_charge_e": 0.67}]}, {"line": "As 3d", "atom": "As2", "which": "the As whose bonds the defect changes most, or one of several such, which is on or near a site of its own, 2.2 Å from the nearest part of the defect", "neighbours_in_r²SCAN": "3 Ga at 2.42 to 2.43 Å", "Bader_charge_in_r²SCAN_e": -0.51, "against": "the line of As in the perfect crystal", "shift_eV": {"r²SCAN": -1.14, "HSE06": -1.16, "PBEsol": -1.03}, "agreement_between_methods": "The three methods agree on the sign. They span 0.13 eV, or 12% of their mean size.", "parts_in_r²SCAN_eV": {"initial_state": -1.12, "screening": -0.02}, "alignment_and_images_included_in_r²SCAN_eV": -0.37, "reference_sites_in_r²SCAN": [{"neighbours": "4 Ga at 2.45 Å", "Bader_charge_e": -0.67}]}], "structure_in_r²SCAN": {"shape": "One S lies on a 4-fold site of As, with 3 Ga at 2.37 Å. A 4-fold site of Ga is empty, 2.56 Å from the S.", "largest_force_eV_per_Å": 0.03, "triplet_above_the_closed_shell_at_this_structure_and_k_point_eV": 1.38, "references": {"S_As(+1)": "One S lies on a 4-fold site of As, with 4 Ga at 2.48 to 2.49 Å."}, "primitive_cell_Å": ["2.8340 -2.8341 0.0000", "-2.8340 0.0000 -2.8340", "2.8340 2.8341 0.0000"], "supercell_matrix": [[3, 6, 3], [3, 0, 3], [3, 0, -3]], "nearest_image_Å": 17}, "run_times": ["r²SCAN relaxation in VASP, with core levels and a triplet's single point, 2 runs (215 to 216 atoms): 1,420 to 1,499 s each on 16 vCPUs (AMD EPYC).", "r²SCAN relaxation of the perfect cell in VASP, with core levels (216 atoms): 655 s on 16 vCPUs (AMD EPYC).", "r²SCAN single point in VASP, and its Bader charges in critic2, 3 runs (215 to 216 atoms): 976 to 1,073 s each on 16 vCPUs (AMD EPYC, Intel Xeon).", "r²SCAN single points without a core hole and with each, in VASP, from a semilocal warm-up, 5 runs (215 to 216 atoms): 730 to 1,392 s each on 16 vCPUs (AMD EPYC, Intel Xeon).", "HSE06 single point without a core hole, in VASP, from a semilocal warm-up, 5 runs (215 to 216 atoms): 1,531 to 2,747 s each on 16 vCPUs (AMD EPYC, Intel Xeon).", "HSE06 single point with a core hole, in VASP, from a semilocal warm-up, 6 runs (215 to 216 atoms): 1,516 to 2,770 s each on 16 vCPUs (AMD EPYC, Intel Xeon).", "PBEsol single points without a core hole and with each, in VASP, from a semilocal warm-up, 5 runs (215 to 216 atoms): 525 to 630 s each on 16 vCPUs (AMD EPYC, Intel Xeon).", "PBEsol single point without a core hole, in VASP, from a semilocal warm-up (216 atoms): 140 s on 16 vCPUs (Intel Xeon)."]}